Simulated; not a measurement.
{"formula": "SiP", "space_group": "Cmc2_1", "property": "the gap and the moments in a hybrid functional", "method": {"name": "a hybrid functional, starting from the crystal as relaxed in r²SCAN+rVV10", "program": "dft", "settings": {"hybrid": "B3LYP"}, "run_in": "B3LYP", "as_run": ["The DFT code calculated the crystal as relaxed in r²SCAN+rVV10, with no atom moved, in B3LYP, which has 20% exact exchange at every range, with parameters fitted to molecules."], "in_general": "Bands and any moments are made self-consistent in the hybrid from the ground state's magnetic order, with atoms held and without spin–orbit coupling. The less a crystal screens, the more exact exchange it needs. In our tests against 125 nonmagnetic solids' measured gaps, HSE06 was mostly nearer where PBE0 gave under 5 eV, which averaged 0.5 too wide. PBE0 was nearer above. Beyond 6.5 eV both fell short. The DFT code gives the levels and the moments, and our own scripts find the band edges among them."}, "notes": ["The DFT code calculated the crystal as relaxed in r²SCAN+rVV10, with no atom moved, in B3LYP, which has 20% exact exchange at every range, with parameters fitted to molecules."], "structure": {"cell": {"a": 3.518, "b": 20.508, "c": 13.827}, "sites": [["Si", "4a", 0, 0.0599, 0], ["Si", "4a", 0, 0.1707, 0.0416], ["Si", "4a", 0, 0.2021, 0.6129], ["Si", "4a", 0, 0.205, 0.4438], ["Si", "4a", 0, 0.4326, 0.9288], ["Si", "4a", 0, 0.4356, 0.0981], ["P", "4a", 0, 0.0004, 0.6401], ["P", "4a", 0, 0.1138, 0.3521], ["P", "4a", 0, 0.2311, 0.9018], ["P", "4a", 0, 0.3106, 0.6423], ["P", "4a", 0, 0.3444, 0.1897], ["P", "4a", 0, 0.4589, 0.3993]], "relaxed_in": "r²SCAN+rVV10", "starting_structure": "a measured one from the Crystallography Open Database"}, "values": {"band_gap_by_B3LYP_in_eV": 2.43}, "notes_on_the_results": {"notes": ["Band gap (B3LYP): 2.43 eV, indirect, from a point near k = (0.07, 0.11, 0) to a point near k = (0.36, 0.93, 0). The least direct gap is 2.56 eV, at Γ. r²SCAN+rVV10's own gap is 1.41 eV, and its least direct gap is 1.56 eV. Here k is in the reciprocal axes of the conventional cell."]}, "run_times": {"this_calculation": ["B3LYP single point with band energies (24 atoms, 40 k-points, bands at 8 k-points): 2.3 min on 32 vCPUs (AMD EPYC)."]}}